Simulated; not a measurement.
{"formula": "MoGaAl", "space_group": "P-1", "property": "electric field gradients and quadrupole couplings", "method": {"name": "r²SCAN", "program": "dft", "known_error": "In our tests on 74 crystals, 83 quadrupole couplings of various elements lay typically 10% from the measured ones, and within 25% four times in five, though small ones can be far off."}, "notes": ["The gradients are for atoms at rest. Vzz is the tensor's principal value of largest size. A coupling is the size of eQVzz/h, for the isotope's tabulated quadrupole moment Q (Stone, IAEA, INDC(NDS)-0833, 2021)."], "caution": "Some of these results are doubtful; see the notes after them.", "structure": {"cell": {"a": 4.776, "b": 4.905, "c": 4.979, "alpha": 63.91, "beta": 82.37, "gamma": 61.06}, "sites": [["Mo", "2i", 0.2085, 0.3957, 0.2173], ["Ga", "2i", 0.4514, 0.2854, 0.7408], ["Al", "2i", 0.1142, 0.9777, 0.7437]], "relaxed_in": "r²SCAN", "starting_structure": "a calculated one from the Alexandria database"}, "values": {"sites": {"Mo": {"Vzz_1e21_V_per_m2": 3.89, "asymmetry": 0.99, "isotope": "95Mo", "quadrupole_coupling_size_MHz": 2.07, "highest_NQR_line_MHz": 0.549}, "Ga": {"Vzz_1e21_V_per_m2": 5.98, "asymmetry": 0.89, "isotope": "69Ga", "quadrupole_coupling_size_MHz": 24.7, "highest_NQR_line_MHz": 13.9}, "Al": {"Vzz_1e21_V_per_m2": -2.78, "asymmetry": 0.44, "Vzz_axis": "at 15° to its shortest bond (to Mo)", "isotope": "27Al", "quadrupole_coupling_size_MHz": 9.86, "highest_NQR_line_MHz": 2.85}}}, "ground_state": {"method": "r²SCAN", "program": "dft", "energy_above_hull_meV_per_atom": 105, "magnetic_order": "none"}, "notes_on_the_results": {"notes": ["By Löwdin's projections, Al's p orbital along the axis of Vzz holds 0.79 electrons, and the two across it 0.65 each on average. These counts move charge from anions to cations, so they compare only between sites with like neighbours, and to about 0.03 electron. In our tests an imbalance of under 0.2 electron followed the gradient poorly.", "At Mo and Ga, a coarser mesh of k-points may change the gradient by up to a quarter, or by 0.04 × 10²¹ V/m² where it is small.", "Where the asymmetry is near 1, Vzz's sign and axis say little."]}, "run_times": {"this_property": ["r²SCAN single point with electric field gradients, 2 runs (6 atoms): 9 s (2,028 k-points) and 54 s (4,624 k-points) on 16 vCPUs.", "r²SCAN single point (6 atoms, 1,100 k-points): 21 s on 16 vCPUs (Intel Xeon).", "Together these used 22 vCPU-minutes."]}}